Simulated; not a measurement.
{"case": "In in place of Ga at the interface of Au(001) on GaAs(001)", "method": "The results below are calculated by density functional theory, and not measured. Each follows the name of its functional. The learned potential PET-MAD relaxed 53 starting structures. From its lowest, r²SCAN in our DFT code (PAW, 500 eV, Gaussian smearing of 0.1 eV) relaxed 4 to 0.02 eV/Å on a shifted 3×3 k-mesh, and gave the listed sites' values on 5×5. The slab has a dipole correction. Its two ends are held, at the distance that PET-MAD's relaxation or else the clean cell gave, unless r²SCAN's stress across it was over 0.3 GPa and so reset that. HSE06, also in our DFT code, ran on the whole cell at r²SCAN's structures. Its value is its difference from r²SCAN on 2×2, added to r²SCAN's. Taking that on 2×2 with another shift instead moves the energies and shifts that are given by up to 0.01 eV. For 3 of HSE06's sites our DFT code warned that a state with a gap or unpaired electrons might lie lower, which wasn't pursued. Band edges are the bulk crystal's in the same functional, placed in the cell by the potential at its atoms. For the lower density, only each region's lowest site, and any undistorted rival of a distorted one, were relaxed again by r²SCAN in a wider cell, with spin where they had it and values on 3×3. The meshes leave a change of under about 0.03 eV between the densities unresolved. A site has spin only where a moment is given. Nothing has spin–orbit coupling.", "check_against_measurements": "Too few measurements were found to check this method on compounds: r²SCAN missed 5 measured shifts of the barrier, all but one by hydrogen at an unknown density, by 0.06 eV (root mean square), against 0.14 eV for guessing no change. At contacts on Si and Ge the same method failed its checks of both segregation energies and shifts. No measurement tested a segregation or partition energy at a contact on a compound, which site is lowest, the barriers themselves, or any value in HSE06 or at the lower density.", "numerical_checks": "In 24 cases at contacts, r²SCAN single points in VASP came within 0.08 eV of our DFT code's for one segregation energy each and any shift, and a finer k-mesh moved those by up to 0.04 eV. A longer search found no lower site for that energy but for a form of Se in Si that only a dense sheet can take. A slab thinner by a fifth moved four dopants' energies at one contact by up to 0.07 eV from the semiconductor's interior and 0.13 eV from the metal's.", "limits": "This is one ordered interface at 0 K, with one dopant atom in each cell. It has no steps, dislocations, vacancies, clusters or second phases, which can dominate a real sample, and nothing tests whether so much of the dopant would dissolve.", "interface": "Calculated figures here are r²SCAN's, unless another method is named. Au (fcc, space group Fm-3m, with a = 4.12 Å before straining) is laid with its (001) face on GaAs(001), and its [1 0 0] direction along the semiconductor's [1 1 0]. The semiconductor has r²SCAN's own lattice, and the contact is strained to fit it, by −2.8% both along that direction and across it. That leaves it under a mean compression of 1.8 GPa, which a relaxed film lacks. That stress raises a dopant's energy inside the contact by about 0.06 eV for each 5 Å³ that it adds, and does the opposite for one that shrinks the crystal. This orientation was picked because it fits a small cell, and needn't be the one in which a real film grows. The GaAs ends in a plane of 4 Ga. The next plane has 8 Au, and the one over it 8 Au. The bonds from the semiconductor to the contact, up to 1.2 times the sum of the covalent radii, are 16 Ga–Au of 2.57 to 2.83 Å. The slab has 30 Å of the semiconductor under 15 Å of the contact. The contact's far face is held on the strained crystal's sites, and is bare. Hydrogen closes 6 of the 8 bonds of the semiconductor's far face, and lone pairs fill the rest. The learned potential PET-MAD searched over where each crystal ends and how the two lie, with single atoms of Au added or removed, and r²SCAN relaxed 10 of its lowest structures. The lowest of those was taken, with chemical potentials in the middle of their range. Short anneals with that potential then found no lower arrangement of the same atoms. The search may have missed a lower structure, and kept only abrupt ones, so any mixing or further reaction of the two crystals is left out. The structure wasn't compared with a measured one.", "definitions": "The segregation energy is that of the cell with In on the lowest site found at the interface, less that with it on the lowest found in one side's interior, both in place of Ga. It is negative where the dopant prefers the interface, which reaches from about 4.0 Å under the boundary to 4.3 Å over it. The boundary is the height at which GaAs, below, meets Au. The energies in sites count from that lowest site at the interface. Every cell is neutral and has one dopant, so in an interior too the dopants form a sheet. Its carriers can pass to the other side, 1 to 2 nm away, so that reference isn't a bulk crystal's at a set Fermi level. The shift is the doped cell's barrier for electrons less the clean cell's, from the electrostatic potential at the deep atoms of each side, so that it includes any band bending in the first 1 to 2 nm. The barrier for holes changes by as much the other way. A barrier lies between the Fermi level and a band edge of bulk GaAs, and is negative where the Fermi level is in that band. It wasn't tried in place of As or Au or as an interstitial, where it may lie lower.", "warnings": ["HSE06 had a coarse k-mesh here, on which other contacts' shifts were up to about 0.1 eV off."], "dopant_density_in_1e14_per_cm2": 1.56, "segregation_energy_eV": {"from the interior of GaAs": {"r2SCAN": -0.32, "HSE06": -0.31}}, "electron_barrier_shift_eV": {"r2SCAN": 0.02, "HSE06": 0.02}, "lowest_site_at_the_interface": {"relaxed_in": "r2SCAN", "place": "the first atomic layer of GaAs", "sort": "in place of Ga", "height_over_the_boundary_A": -0.9, "neighbours": "2 As at 2.61 to 2.62 Å and 4 Au at 2.75 to 2.89 Å", "replaces_atom": 82}, "barriers_eV": {"r2SCAN": {"clean": {"for electrons": 0.6, "for holes": 0.36}, "doped": {"for electrons": 0.62, "for holes": 0.34}}, "HSE06": {"clean": {"for electrons": 0.84, "for holes": 0.51}, "doped": {"for electrons": 0.86, "for holes": 0.49}}}, "at_a_lower_density_in_r2SCAN": {"dopant_density_in_1e14_per_cm2": 0.78, "segregation_energy_eV": {"from the interior of GaAs": -0.3}, "electron_barrier_shift_eV": 0.01, "neighbours_at_the_interface": "2 As at 2.62 Å and 4 Au at 2.75 to 2.88 Å"}, "sites": [{"relaxed_in": "r2SCAN", "place": "the interior of GaAs", "sort": "in place of Ga", "height_over_the_boundary_A": -15.1, "neighbours": "4 As at 2.59 Å", "replaces_atom": 39, "counts_as_the_interface": false, "energy_eV": {"r2SCAN": 0.32, "HSE06": 0.31}}, {"relaxed_in": "r2SCAN", "place": "the seventh atomic layer of GaAs", "sort": "in place of Ga", "height_over_the_boundary_A": -9.5, "neighbours": "4 As at 2.59 Å", "replaces_atom": 43, "counts_as_the_interface": false, "energy_eV": {"r2SCAN": 0.31}}, {"relaxed_in": "r2SCAN", "place": "the third atomic layer of GaAs", "sort": "in place of Ga", "height_over_the_boundary_A": -3.7, "neighbours": "4 As at 2.60 Å", "replaces_atom": 80, "counts_as_the_interface": true, "energy_eV": {"r2SCAN": 0.28, "HSE06": 0.28}, "electron_barrier_shift_eV": {"r2SCAN": 0.01, "HSE06": 0.01}}, {"relaxed_in": "r2SCAN", "place": "the first atomic layer of GaAs", "sort": "in place of Ga", "height_over_the_boundary_A": -0.9, "neighbours": "2 As at 2.61 to 2.62 Å and 4 Au at 2.75 to 2.89 Å", "replaces_atom": 82, "counts_as_the_interface": true, "energy_eV": {"r2SCAN": 0.0, "HSE06": 0.0}, "electron_barrier_shift_eV": {"r2SCAN": 0.02, "HSE06": 0.02}}], "change_in_an_electrons_potential_energy": {"about": "In r²SCAN, with the dopant on that lowest site: the median over the other atoms in slices of 4 Å, against the deep atoms of GaAs.", "height_over_the_boundary_A": [-30, -27, -22, -18, -14, -10, -6, -3, 2, 6, 11, 14, 16], "eV": [0.0, 0.0, 0.0, 0.0, 0.0, 0.0, -0.01, -0.01, -0.01, -0.02, -0.02, -0.02, -0.02]}, "structures": {"about": "Cartesian positions in Å, both relaxed in r²SCAN. The doped one has the lowest site at the interface, and began from PET-MAD's relaxed structure. Atoms count from 1.", "cell": [[8.0141, 0.0, 0.0], [0.0, 8.0141, 0.0], [0.0, 0.0, 60.9699]], "boundary_z": 38.3, "held_atoms": [1, 2, 8, 9, 15, 16, 22, 23, 29, 30, 31, 32, 33, 34, 129, 130, 133, 134, 137, 138, 141, 142, 145, 146, 149, 150, 153, 154, 157, 158], "clean": ["As 2.002 0.054 7.325", "Ga 4.181 4.024 8.930", "As 4.007 6.022 10.343", "Ga 6.010 1.982 11.761", "As 6.010 4.006 13.163", "Ga 0.009 0.000 14.596", "As 0.000 2.004 16.013", "As 2.003 3.873 7.712", "Ga 3.833 0.016 8.931", "As 4.007 2.015 10.343", "Ga 6.010 6.030 11.763", "As 6.010 0.000 13.194", "Ga 8.005 4.007 14.596", "As 0.000 6.011 16.013", "As 6.010 7.877 7.713", "Ga 7.840 4.024 8.930", "As 0.000 6.022 10.344", "Ga 2.003 2.022 11.762", "As 2.003 4.006 13.194", "Ga 3.998 0.000 14.596", "As 4.007 2.004 16.013", "As 6.011 4.055 7.324", "Ga 0.173 0.016 8.931", "As 0.000 2.015 10.343", "Ga 2.003 5.989 11.761", "As 2.003 8.013 13.163", "Ga 4.016 4.007 14.596", "As 4.007 6.011 16.013", "H 2.001 6.561 7.197", "H 2.002 4.654 6.429", "H 2.003 2.505 7.078", "H 6.011 6.508 7.080", "H 6.011 0.641 6.428", "H 6.010 2.547 7.205", "Ga 2.003 6.008 17.431", "As 2.003 0.000 18.847", "Ga 4.008 4.007 20.266", "As 4.007 6.011 21.684", "Ga 6.011 2.003 23.102", "As 6.011 4.007 24.519", "Ga 0.001 0.000 25.937", "As 0.001 2.003 27.355", "Ga 2.004 6.010 28.773", "As 2.004 -0.001 30.191", "Ga 4.008 4.006 31.610", "Ga 2.003 2.006 17.431", "As 2.004 4.007 18.851", "Ga 4.006 0.000 20.266", "As 4.007 2.003 21.684", "Ga 6.011 6.011 23.102", "As 6.011 0.000 24.520", "Ga 0.000 4.007 25.937", "As 0.001 6.010 27.355", "Ga 2.004 2.003 28.773", "As 2.004 4.006 30.191", "Ga 4.008 -0.001 31.610", "Ga 6.010 6.013 17.431", "As 6.011 0.000 18.851", "Ga 8.013 4.007 20.266", "As 0.000 6.011 21.684", "Ga 2.004 2.004 23.102", "As 2.004 4.007 24.520", "Ga 4.007 0.000 25.937", "As 4.008 2.003 27.355", "Ga 6.011 6.010 28.773", "As 6.011 -0.001 30.191", "Ga 0.001 4.006 31.610", "Ga 6.010 2.001 17.431", "As 6.011 4.007 18.847", "Ga 0.001 0.000 20.266", "As 0.000 2.003 21.684", "Ga 2.004 6.010 23.102", "As 2.004 0.000 24.519", "Ga 4.008 4.007 25.937", "As 4.008 6.010 27.355", "Ga 6.011 2.003 28.773", "As 6.011 4.006 30.191", "Ga 0.001 -0.001 31.610", "As 4.008 6.010 33.026", "Ga 6.011 2.003 34.445", "As 6.012 4.006 35.867", "Ga 0.001 -0.001 37.351", "Au 2.005 6.009 41.443", "Au 0.002 6.008 43.609", "Au 6.013 6.006 45.769", "Au 0.002 4.005 41.395", "Au 6.013 4.004 43.588", "Au 4.010 4.002 45.781", "Au 4.009 2.002 38.977", "Au 2.005 4.005 39.336", "As 4.008 2.003 33.026", "Ga 6.011 6.010 34.445", "As 6.012 -0.001 35.867", "Ga 0.001 4.006 37.351", "Au 2.005 2.002 41.443", "Au 0.002 2.001 43.609", "Au 6.013 1.999 45.769", "Au 0.002 -0.002 41.394", "Au 6.013 8.011 43.588", "Au 4.010 8.010 45.781", "Au 4.008 6.009 38.977", "Au 2.005 -0.001 39.336", "As 0.001 6.010 33.026", "Ga 2.004 2.003 34.445", "As 2.005 4.006 35.867", "Ga 4.008 -0.001 37.351", "Au 6.012 6.009 41.443", "Au 4.009 6.008 43.609", "Au 2.006 6.006 45.769", "Au 4.009 4.005 41.395", "Au 2.006 4.004 43.588", "Au 0.003 4.002 45.781", "Au 0.001 2.002 38.977", "Au 6.012 4.006 39.336", "As 0.001 2.003 33.026", "Ga 2.004 6.010 34.445", "As 2.005 -0.001 35.867", "Ga 4.008 4.006 37.351", "Au 6.012 2.002 41.443", "Au 4.009 2.001 43.609", "Au 2.006 1.999 45.769", "Au 4.009 -0.002 41.395", "Au 2.006 8.011 43.588", "Au 0.003 8.010 45.781", "Au 0.002 6.009 38.977", "Au 6.012 -0.002 39.336", "Au 0.004 6.004 47.958", "Au 6.015 6.003 50.132", "Au 4.014 6.002 52.306", "Au 2.021 6.002 54.470", "Au 6.014 4.000 47.972", "Au 4.012 3.999 50.143", "Au 2.011 3.998 52.306", "Au 0.017 3.998 54.470", "Au 0.004 1.997 47.958", "Au 6.015 1.995 50.132", "Au 4.014 1.995 52.306", "Au 2.021 1.995 54.470", "Au 6.014 8.007 47.972", "Au 4.012 8.006 50.143", "Au 2.011 8.005 52.306", "Au 0.017 8.005 54.470", "Au 4.011 6.004 47.958", "Au 2.008 6.003 50.132", "Au 0.007 6.002 52.306", "Au 6.028 6.002 54.470", "Au 2.007 4.000 47.972", "Au 0.005 3.999 50.143", "Au 6.018 3.998 52.306", "Au 4.024 3.998 54.470", "Au 4.011 1.997 47.958", "Au 2.008 1.995 50.132", "Au 0.007 1.995 52.306", "Au 6.028 1.995 54.470", "Au 2.007 8.007 47.972", "Au 0.005 8.006 50.143", "Au 6.018 8.005 52.306", "Au 4.024 8.005 54.470"], "doped": ["As 2.002 0.054 7.212", "Ga 4.181 4.024 8.817", "As 4.007 6.022 10.232", "Ga 6.010 1.982 11.650", "As 6.011 4.006 13.053", "Ga 0.010 0.000 14.486", "As 0.001 2.004 15.905", "As 2.003 3.873 7.599", "Ga 3.833 0.016 8.818", "As 4.007 2.016 10.231", "Ga 6.010 6.030 11.652", "As 6.011 0.000 13.084", "Ga 8.006 4.007 14.487", "As 0.001 6.011 15.905", "As 6.010 7.877 7.600", "Ga 7.840 4.024 8.818", "As 0.000 6.022 10.232", "Ga 2.004 2.022 11.651", "As 2.004 4.006 13.084", "Ga 3.999 0.000 14.487", "As 4.008 2.004 15.905", "As 6.011 4.055 7.211", "Ga 0.173 0.016 8.819", "As 0.000 2.016 10.232", "Ga 2.004 5.989 11.650", "As 2.004 8.013 13.053", "Ga 4.017 4.007 14.487", "As 4.008 6.011 15.905", "H 2.001 6.561 7.084", "H 2.002 4.654 6.316", "H 2.003 2.505 6.965", "H 6.011 6.508 6.968", "H 6.011 0.641 6.315", "H 6.010 2.547 7.092", "Ga 2.005 6.009 17.323", "As 2.005 0.000 18.740", "Ga 4.010 4.007 20.158", "As 4.009 6.010 21.577", "Ga 6.012 2.005 22.996", "As 6.013 4.007 24.416", "Ga 0.003 0.000 25.826", "As 0.003 1.999 27.247", "Ga 2.003 6.016 28.670", "As 2.006 0.000 30.098", "Ga 4.011 4.007 31.471", "Ga 2.005 2.006 17.323", "As 2.005 4.007 18.743", "Ga 4.008 0.000 20.160", "As 4.009 2.005 21.577", "Ga 6.012 6.010 22.996", "As 6.012 0.000 24.413", "Ga 0.003 4.007 25.834", "As 0.003 6.015 27.247", "Ga 2.003 1.999 28.670", "As 1.997 4.007 30.078", "Ga 4.011 0.000 31.520", "Ga 6.012 6.013 17.323", "As 6.013 0.000 18.744", "Ga 8.015 4.007 20.160", "As 0.002 6.010 21.579", "Ga 2.007 2.005 22.996", "As 2.007 4.007 24.417", "Ga 4.010 0.000 25.834", "As 4.010 2.002 27.255", "Ga 6.018 6.016 28.670", "As 6.016 0.000 30.098", "Ga 0.004 4.007 31.514", "Ga 6.012 2.001 17.323", "As 6.013 4.007 18.739", "Ga 0.003 0.000 20.161", "As 0.002 2.004 21.579", "Ga 2.007 6.010 22.996", "As 2.008 0.000 24.412", "Ga 4.010 4.007 25.838", "As 4.010 6.013 27.255", "Ga 6.018 1.999 28.670", "As 6.025 4.007 30.078", "Ga 0.004 0.000 31.523", "As 4.011 5.985 32.907", "Ga 6.000 2.031 34.344", "As 6.026 4.007 35.817", "In 0.006 -0.001 37.266", "Au 2.019 6.008 41.440", "Au 0.007 6.009 43.604", "Au 6.017 6.007 45.768", "Au 0.007 4.006 41.408", "Au 6.016 4.005 43.591", "Au 4.014 4.002 45.786", "Au 4.016 1.992 38.902", "Au 2.056 4.004 39.324", "As 4.011 2.029 32.907", "Ga 6.000 5.982 34.343", "As 5.919 0.000 35.709", "Ga 0.004 4.007 37.355", "Au 2.018 2.003 41.442", "Au 0.006 2.000 43.605", "Au 6.017 1.998 45.769", "Au 0.007 -0.002 41.384", "Au 6.018 8.011 43.585", "Au 4.014 8.010 45.782", "Au 4.012 6.021 38.904", "Au 2.024 0.002 39.334", "As 0.004 6.006 32.940", "Ga 2.024 2.032 34.344", "As 1.997 4.007 35.818", "Ga 4.013 -0.002 37.282", "Au 6.009 6.008 41.440", "Au 4.013 6.010 43.610", "Au 2.010 6.007 45.769", "Au 4.014 4.006 41.400", "Au 2.012 4.004 43.592", "Au 0.006 4.003 45.777", "Au 0.006 2.062 39.082", "Au 5.971 4.007 39.322", "As 0.005 2.008 32.941", "Ga 2.023 5.982 34.344", "As 2.106 0.000 35.708", "Ga 4.012 4.008 37.287", "Au 6.010 2.003 41.440", "Au 4.014 1.999 43.609", "Au 2.010 1.998 45.768", "Au 4.013 -0.001 41.394", "Au 2.009 8.012 43.584", "Au 0.007 8.009 45.775", "Au 0.009 5.951 39.083", "Au 6.004 -0.001 39.336", "Au 0.006 6.004 47.957", "Au 6.017 6.003 50.132", "Au 4.014 6.002 52.306", "Au 2.021 6.002 54.470", "Au 6.017 4.001 47.972", "Au 4.013 3.999 50.143", "Au 2.011 3.998 52.306", "Au 0.017 3.998 54.470", "Au 0.006 1.997 47.957", "Au 6.017 1.995 50.132", "Au 4.014 1.995 52.306", "Au 2.021 1.995 54.470", "Au 6.017 8.007 47.972", "Au 4.013 8.006 50.144", "Au 2.011 8.005 52.306", "Au 0.017 8.005 54.470", "Au 4.013 6.005 47.959", "Au 2.009 6.003 50.132", "Au 0.007 6.002 52.306", "Au 6.028 6.002 54.470", "Au 2.009 4.000 47.972", "Au 0.006 3.999 50.142", "Au 6.018 3.998 52.306", "Au 4.024 3.998 54.470", "Au 4.013 1.996 47.959", "Au 2.009 1.995 50.132", "Au 0.007 1.995 52.306", "Au 6.028 1.995 54.470", "Au 2.009 8.007 47.972", "Au 0.006 8.006 50.142", "Au 6.018 8.005 52.306", "Au 4.024 8.005 54.470"]}, "run_times": ["r²SCAN relaxation in our DFT code, 6 runs (158 atoms): 329 to 673 s each on 16 vCPUs (AMD EPYC).", "search of the dopant's sites with the learned potential PET-MAD (158 atoms): 118 s on 16 vCPUs (Intel Xeon).", "r²SCAN single point in our DFT code, 11 runs (158 to 316 atoms): 369 to 715 s each on 32 vCPUs (AMD EPYC, Intel Xeon).", "HSE06 single point in our DFT code, 8 runs (158 atoms): 279 to 373 s each on 32 vCPUs (AMD EPYC).", "r²SCAN single point in our DFT code, 8 runs (158 atoms): 125 to 191 s each on 16 vCPUs (AMD EPYC).", "r²SCAN relaxation in our DFT code, 6 runs (316 atoms): 314 to 612 s each on 32 vCPUs (AMD EPYC).", "r²SCAN band edges of a bulk crystal in our DFT code, 2 runs (2 atoms): 5 to 7 s each on 16 vCPUs (AMD EPYC).", "HSE06 band edges of a bulk crystal in our DFT code (2 atoms): 8 s on 16 vCPUs (AMD EPYC)."]}